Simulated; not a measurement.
{"formula": "Ti2Ge", "space_group": "P-62m", "property": "surface energy and work function", "of": {"face": "(0 0 0 1)", "terminations": ["Ti3Ge2, with Ti3Ge at 1.76 Å beneath it as cut", "Ti3Ge, with Ti3Ge2 at 1.76 Å beneath it as cut"]}, "method": {"name": "r²SCAN on a slab", "program": "dft", "known_error": "In our r²SCAN tests, work functions were 0.2 eV too low on average and up to 0.7 (37 faces of 16 crystals), and five elements' mean surface energies within 21% of measurement; compounds' are untested."}, "notes": ["The surface stress is rough: in our test on one face of a metal, it went from 0.8 to 1.9 N/m with the mesh and the thickness.", "The cut breaks 21.7 Ti–Ge (2.51 to 2.75 Å) and 21.7 Ti–Ti (2.93 to 3.02 Å) bonds per nm², for the two new faces together.", "The slab's two sides differ, so its energy and stress are their means, and any pair of numbers is in the order of the terminations.", "The slab is bare and stoichiometric. A learned potential (PET-OMat) chose its cut and starting positions, from which r²SCAN relaxed it, with its middle held. A reconstruction may have been missed, and no other thickness was tried."], "values": {"mean_surface_energy_J_per_m2": 2.04, "work_function_eV": [3.82, 3.24], "mean_tensile_surface_stress_averaged_over_directions_N_per_m": 1.5, "outer_atoms_move_out_from_slab_middle_A": [{"Ti": 0.01, "Ge": -0.06}, {"Ti": -0.28, "Ge": 0.23}]}, "structure": {"cell": {"a": 6.928, "c": 3.517}, "sites": [["Ti", "3f", 0.4032, 0, 0], ["Ti", "3g", 0.7411, 0, 0.5], ["Ge", "1a", 0, 0, 0], ["Ge", "2d", "1/3", "2/3", 0.5]], "relaxed_in": "r²SCAN", "starting_structure": "a calculated one from the Alexandria database", "slab": {"atoms": 27, "thickness_A": 10.6, "surface_cell": {"a": 6.93, "b": 6.93, "gamma": 120.0}}}, "ground_state": {"method": "r²SCAN", "program": "dft", "energy_above_hull_meV_per_atom": 0, "magnetic_order": "none"}, "run_times": {"this_property": ["The learned potential PET-OMat, first guess at the structure, which DFT may not use (9 atoms): 9 s on 4 vCPUs (Intel Xeon).", "The learned potential PET-OMat, screening and relaxations of candidate slabs, 3 runs (at most 112 atoms): from 31 s (1 face) to 2.5 min (10 faces) on 16 vCPUs, summing to 4.3 min.", "r²SCAN relaxation in a fixed cell (45 atoms, 25 k-points, cell with vacuum, 5 steps): 70 s on 16 vCPUs (AMD EPYC).", "r²SCAN single point, 3 runs: from 19 s (9 atoms, 1,216 k-points) to 8.6 min (45 atoms, 49 k-points, cell with vacuum) on 4 vCPUs, summing to 10 min.", "r²SCAN relaxation in a fixed cell, 2 runs (27 atoms, cell with vacuum, 5 steps): 23 s (36 k-points) and 49 s (66 k-points) on 16 vCPUs (AMD EPYC).", "r²SCAN single point, 2 runs (27 atoms, cell with vacuum): 20 s (64 k-points) and 45 s (128 k-points) on 16 vCPUs (AMD EPYC).", "r²SCAN single point (9 atoms, 1,408 k-points): 70 s on 4 vCPUs (AMD EPYC).", "Together these used 2.8 vCPU-hours.", "These runs were for 3 cuts of its faces together."]}}